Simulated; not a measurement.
{"formula": "Nd2Zr2O7", "space_group": "Fd-3m", "property": "orbital make-up of the electronic states", "method": {"name": "r²SCAN, with Löwdin's projections of the states", "program": "our DFT code", "known_error": "In our tests on 61 crystals, our DFT code and VASP agreed within 0.05 eV on a centre and 1 point on a share nine times in ten, but another choice of orbitals often changes a share by 10 to 60% of itself, and typically moves a centre by 0.1 eV, or by 0.3 for an early metal's d and 0.7 for a metal's p."}, "notes": ["Our DFT code projects the states on free atoms' orbitals, made orthogonal by Löwdin's method, and our own script averages over energy, so counts and shares are approximate.", "A shell's centre is the mean energy of the middle 80% of its filled states, over all its element's atoms, and its marks are the means around their 10% and 90% points. Its count includes its share of the bonds, so a formally empty shell has one too.", "What a shell has below the lowest energy that is counted, as in the 2s bands of N, O and F, is left out, so its count can be short.", "Energies are from the valence-band top, and states are counted down to −12 eV. A shell may have gaps between its marks, so its centre is a mean and needn't be a level. Weight in a distant band can pull a mark far out, and the centre too.", "The shares of the highest filled and the lowest empty state are means over any states that are degenerate with them. Those within 0.3 eV can differ, since a flatter band nearby can outweigh that state.", "The rest of the states lies in shells that aren't named, such as most elements' outer s, or in no orbital, as between the atoms. Most metals' empty p shells aren't projected on, so their neighbours' counts and shares take in part of that weight.", "The d shell of Nd is wide enough to take in part of the neighbours' states, so its weight in the filled states can be too high.", "The remaining notes are on the crystal's structure and ground state.", "Nd is calculated as trivalent, with its 4f electrons held in the core, so their moment and levels are left out. Its PAW file is pslibrary's, regenerated with an added f projector that was set by agreement with VASP.", "The gap in r²SCAN is usually too narrow, but the 4f levels that are left out, above all Pr's and Tb's, can really lie inside a wide gap, and make the real one narrower still."], "caution": "The crystal's structure or ground state is in some doubt; see the notes after the results.", "structure": {"origin_choice": 2, "cell": {"a": 10.709}, "sites": [["Nd", "16c", 0, 0, 0], ["Zr", "16d", 0.5, 0.5, 0.5], ["O", "8a", 0.125, 0.125, 0.125], ["O", "48f", 0.4157, 0.125, 0.125]], "relaxed_in": "r²SCAN", "starting_structure": "a measured one from the Crystallography Open Database"}, "values": {"filled_shells": {"Nd 5d": {"electrons_per_atom": 1.2, "centre_eV": -2.38, "lower_mark_eV": -3.4, "upper_mark_eV": -0.9}, "Zr 4d": {"electrons_per_atom": 1.7, "centre_eV": -2.82, "lower_mark_eV": -3.6, "upper_mark_eV": -1.3}, "O 2p": {"electrons_per_atom": 4.9, "centre_eV": -1.75, "lower_mark_eV": -3.3, "upper_mark_eV": -0.4}}, "shares_within_0.3_eV_of_the_valence_band_top_percent": {"O 2p": 96, "Nd 5d": 1, "Zr 4d": 1, "the rest": 2}, "shares_within_0.3_eV_of_the_conduction_band_bottom_percent": {"Zr 4d": 57, "O 2p": 20, "Nd 5d": 1, "the rest": 21}, "shares_of_the_highest_filled_state_percent": {"O 2p": 98, "Nd 5d": 1, "the rest": 2}, "shares_of_the_lowest_empty_state_percent": {"Zr 4d": 54, "O 2p": 18, "Nd 5d": 1, "the rest": 28}}, "ground_state": {"method": "r²SCAN", "program": "our DFT code", "energy_above_hull_meV_per_atom": 0, "magnetic_order_without_4f_moments": "none"}, "notes_on_the_results": {"notes": ["The remaining notes are on the crystal's structure and ground state.", "Learned potentials relaxed some other structures of this formula and put them higher, and DFT didn't calculate them, so one may still be lower."]}, "run_times": {"this_property": ["Our DFT code, r²SCAN single point with density of states (22 atoms, 4×4×4 k-mesh, 9×9×9 k-mesh for the density of states): 16 s on 16 vCPUs (AMD EPYC)."]}}